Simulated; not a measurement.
{"formula": "Zn2P2O7", "space_group": "P-1", "property": "lattice thermal conductivity", "of": {"temperature_K": 300}, "method": {"name": "harmonic phonons by finite displacements in r²SCAN", "program": "Our DFT code for the forces and phonopy 4.13 for the interpolation, with our own scripts for the force constants and sums", "known_error": "In our tests of r²SCAN, 11 of 136 crystals with a measured structure had an imaginary mode, and in 7 crystals whose lowest mode was at 20i to 73i cm⁻¹, VASP's lay within 9 cm⁻¹ of it."}, "notes": ["Wavevectors q are in the reciprocal axes of the conventional cell.", "The remaining notes are on the crystal's structure and ground state.", "The gap in r²SCAN is typically 20 to 30% too narrow, by our tests."], "values": {"conductivity_W_per_m_K": null}, "structure": {"cell": {"a": 4.561, "b": 5.083, "c": 5.598, "alpha": 101.76, "beta": 100.49, "gamma": 100.63}, "sites": [["Zn", "2i", 0.4721, 0.3421, 0.7135], ["P", "2i", 0.0904, 0.7914, 0.7905], ["O", "1a", 0, 0, 0], ["O", "2i", 0.2148, 0.3868, 0.3752], ["O", "2i", 0.2735, 0.617, 0.9221], ["O", "2i", 0.2755, 0.9559, 0.6505]], "relaxed_in": "r²SCAN", "starting_structure": "a calculated one from the Open Quantum Materials Database"}, "ground_state": {"method": "r²SCAN", "program": "our DFT code", "energy_above_hull_meV_per_atom": 8, "magnetic_order": "none"}, "notes_on_the_results": {"notes": ["No conductivity was calculated, since the Boltzmann equation needs every phonon to be real.", "There are imaginary modes at 2 of the 8 wavevectors that were calculated. The lowest calculated mode is 33i cm⁻¹ at q = (1/2, 1/2, 0). It has 53% of its kinetic energy on O and 40% on Zn. O moves furthest. So the crystal would distort at 0 K, unless zero-point motion prevents it. Heat can make such a structure stable, which harmonic phonons can't show.", "The remaining notes are on the crystal's structure and ground state.", "The crystal's relaxation began in space group P1 with 11 atoms in the primitive cell, and ended within 0.03 Å of the higher symmetry of space group P-1.", "The crystal lies 8 meV per atom above another structure of this formula, one from the Materials Project in space group Pbcm."]}, "run_times": {"this_property": ["Our DFT code, r²SCAN single point, 163 runs: from 14 s (11 atoms, 96 k-points) to 77 s (22 atoms, 48 k-points) on 4 vCPUs (Intel Xeon), summing to 90 min.", "Our DFT code, r²SCAN DFPT permittivity and Born charges with their ground state (11 atoms, 80 k-points, further k-points of its own for the field's response): 24 s on 16 vCPUs (Intel Xeon).", "phonopy, phonon spectrum and thermal properties from given force constants (11 atoms): 6 s on 4 vCPUs (AMD EPYC).", "phonopy, phonon density of states from given force constants (11 atoms): 3 s on 4 vCPUs (AMD EPYC).", "Together these used 6.1 vCPU-hours."]}}